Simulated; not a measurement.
{"film": "amorphous In–Ga oxide (In:Ga = 1:5)", "defect": "one H in an oxygen vacancy", "method": "Plane-wave PAW DFT in VASP 6.6.1, with the potentials In_d, Ga_d_GW, Zn, O and H, at 450 eV, in a periodic amorphous cell of about 72 metal atoms, made self-consistent at the one k-point (¼, ¼, ¼). Each run begins with a rough one in PBEsol, which in a charged cell gives a BRMIX warning, as it starts from neutral atoms. Every run is a single point at a structure that r²SCAN relaxed in our DFT code, in a cell that a learned potential had quenched. A defect's structure is a minimum from a search about one site. It needn't be the lowest there, nor its charge the stable one. The cell has one defect for about 100 O, and a uniform background cancels any charge. Its O are matched to the perfect film's by the least movement, which also names any vacant site, and a distance from the defect is from the nearest of that site and its H. r²SCAN and LAK are meta-GGAs, and HSE06 is a screened hybrid. A quadrupole coupling, as NMR sees it, is C_Q = eQV_zz/h, where V_zz is the largest principal value in size of the electric field gradient at the nucleus, with the atoms at rest and no spin. η is that tensor's asymmetry, from 0 to 1, and near 1 the sign of C_Q means little. Q is 2.85783 for ²H, −25.58 for ¹⁷O, 772 for ¹¹⁵In, 107 for ⁷¹Ga and 122 for ⁶⁷Zn, in mb (Pyykkö, Mol. Phys. 116, 1328, 2018), the last good to 8%. The cores are frozen, so their polarisation is left out. The atoms described are any H, any hydroxyl's O, the nearest metal to any H on metal and, where electrons are trapped, the nearby metal or pair of metals whose spheres gain most s electrons in r²SCAN. Beside an H, those must also match the metals that hold the electrons in our DFT code. If that leaves no O or no metal, the most changed one is added, which is that within 4 Å whose 1s level the defect moves most, up or down. In, Ga and Zn count as bonded to O within 2.65, 2.35 and 2.5 Å, and to H within 2.45, 2.2 and 2.25, and H to O within 1.3.", "film's_making": "The film is modelled by 8 cubic, periodic and stoichiometric cells of 180 atoms, with no surface and no hydrogen of their own. A learned potential cooled each from a melt, at 10 K/ps from 1,900 to 700 K, at no pressure. r²SCAN relaxed the cells to zero pressure, though a cube keeps a shear stress of about 1 GPa, and aged them: it put a vacancy (neutral, and +2) or a proton at each O, or a hydride beside each metal atom, relaxed, undid that and relaxed again, and kept any form that was over 0.04 eV lower with no O–O or metal–metal bond. A wider search can still find lower ones. A sputtered or ALD film isn't made so, and its structure may differ.", "known_errors": "Against PySCF's r²SCAN with all electrons in 11 small molecules, the gradients at In, Ga and Zn were on average 10 to 12% too small with the usual potentials, and 2 to 4% with semicore ones, which free the next s and p shells. With either they were about 4% too small at O, and 3% too large at H. In four cells of amorphous InGaZnO₄, semicore potentials raised In's by 10%, Ga's by 9% and Zn's by 4%. No value here is corrected for that. In five defects' cells with the usual potentials, a cutoff of 600 eV or four k-points moved an element's in r²SCAN by under 1% on average. No larger cell was tried, and no second code has repeated a film.", "lab_check": "Against seven measured couplings of Zn, Ga and O in crystalline oxides and hydroxides, r²SCAN's median miss was 20%, which misses our bar of 15%, LAK's 20% and HSE06's 18%. r²SCAN's were 20 to 26% too small at three Ga, 43% at the one Zn, and up to 17% too large at three O. With semicore potentials, which we tried afterwards, its median miss was 18%. We found none at In or H, or in a film.", "series": "Quadrupole couplings: single H atoms in oxygen vacancies in amorphous In–Ga oxide (In:Ga = 1:5)", "cell": {"name": "cell 3, site 95", "atoms_with_no_defect": "In12 Ga60 O108", "side_Å": 13.06, "film's_density_g/cm³": 5.5}, "charge": "+1", "hydrogen_is": "H on metal", "metals_about_the_vacant_site_in_the_perfect_film": "Ga3", "atoms_within_4_Å_of_the_defect_or_described_below,_by_their_numbers_in_this_cell,_xyz_in_Å": "the vacant site: -3.40 -2.25 -0.21; H 179: 0.00 0.00 0.00; Ga 30: 0.51 -1.44 0.47; O 146: -4.89 -3.04 -1.16; Ga 39: -1.59 -0.17 -1.11; Ga 31: -4.73 -1.20 -1.59; O 86: -1.19 -1.89 -0.55; O 120: 0.74 2.25 -0.08; O 79: -2.15 0.98 0.29; Ga 47: 1.55 1.29 1.28; O 114: 2.13 -0.41 1.04; O 127: -4.78 -0.25 0.04; Ga 22: -1.41 -3.56 -1.22; O 147: -0.84 1.04 -2.30; O 128: -3.13 -0.53 -2.31; Ga 20: -1.02 2.45 0.82; O 161: 0.03 1.66 2.28; Ga 54: 0.68 2.06 -1.91; O 99: -1.70 -4.57 0.27; O 173: 1.77 -2.27 -0.67; O 124: -2.53 -3.68 -2.65; Ga 49: -4.23 -4.23 -2.47; O 126: -2.91 -3.81 2.45; O 104: 0.06 -2.45 1.96; Ga 55: -5.53 -0.83 1.60; Ga 61: -6.23 -3.74 0.02; O 143: -6.30 -2.51 1.36; O 139: 0.90 -1.12 -3.12; O 115: -4.34 -1.13 2.96; Ga 68: -1.15 -3.88 1.91; Ga 23: 3.32 -1.12 -0.24; In 5: -3.52 -5.55 1.02; O 76: 2.34 1.48 -2.37; Ga 12: -3.89 1.45 -0.11; O 92: -5.49 -5.34 0.52; O 111: -6.36 -1.02 -2.42; Ga 29: -3.73 -2.79 3.70; O 167: -1.46 3.64 -0.56; Ga 58: 2.53 -0.21 -3.09", "nuclei": [{"nucleus": "²H of atom 179", "is": "an H on metal", "neighbours_(and_how_many_O_each_metal_has)": "Ga at 1.60 Å (4 O), Ga at 1.94 Å (4 O); nearest O at 2.30 and 2.37 Å", "C_Q_MHz": {"r²SCAN": 0.059, "LAK": 0.062, "HSE06": 0.06}, "η": {"r²SCAN": 0.68, "LAK": 0.68, "HSE06": 0.68}}, {"nucleus": "¹⁷O of atom 114", "is": "the most changed O within 4 Å", "neighbours_(and_how_many_O_each_metal_has)": "Ga at 1.81 Å (4 O), Ga at 1.89 Å (5 O), Ga at 2.00 Å (4 O)", "from_the_defect_Å": 2.4, "in_the_perfect_film": "Ga at 1.83 Å (4 O), Ga at 1.85 Å (4 O), Ga at 1.95 Å (5 O)", "moved_from_there_Å": 0.45, "in_the_perfect_film_in_r²SCAN": {"C_Q_MHz": 5.44, "η": 0.04}, "C_Q_MHz": {"r²SCAN": 3.87, "LAK": 3.56, "HSE06": 4.03}, "η": {"r²SCAN": 0.73, "LAK": 0.74, "HSE06": 0.75}}, {"nucleus": "⁷¹Ga of atom 30", "is": "the nearest metal to an H on metal", "neighbours": "O at 1.85, 1.89, 2.00 and 2.04 Å; H at 1.60 Å; nearest metal Ga at 2.92 Å", "from_the_defect_Å": 1.6, "in_the_perfect_film": "O at 1.82, 1.84, 1.85 and 1.87 Å; nearest metal Ga at 2.88 Å", "moved_from_there_Å": 0.35, "in_the_perfect_film_in_r²SCAN": {"C_Q_MHz": -15.4, "η": 0.97}, "C_Q_MHz": {"r²SCAN": -16.8, "LAK": -16.9, "HSE06": -17.2}, "η": {"r²SCAN": 0.69, "LAK": 0.71, "HSE06": 0.71}}], "other_atoms_within_4_Å": {"columns": "the atom (and its neighbours), its distance from the defect in Å, C_Q in MHz in the perfect film in r²SCAN, the same here in r²SCAN, LAK and HSE06, and η here in r²SCAN", "rows": ["O 146 (Ga3) 1.94 5.36 5.54 5.14 5.77 0.22", "Ga 39 (4 O and 1 H, was 4 O) 1.94 10.8 -20.7 -20.8 -21.5 0.66", "Ga 31 (4 O, was 5 O) 2.19 -14.8 -16.0 -16.0 -16.8 0.41", "O 86 (Ga3) 2.26 7.16 4.61 4.21 4.82 0.91", "O 120 (Ga3) 2.37 4.69 4.96 4.70 5.09 0.61", "O 79 (Ga3) 2.38 5.37 5.49 5.14 5.65 0.37", "Ga 47 (4 O) 2.39 15.5 -15.8 -15.8 -16.6 0.95", "O 127 (Ga3) 2.44 4.96 6.39 5.98 6.61 0.43", "Ga 22 (4 O, was 5 O) 2.59 12.1 18.4 18.4 19.0 0.71", "O 147 (InGa2) 2.66 -3.63 -3.93 -3.79 -4.03 0.83", "O 128 (Ga3) 2.73 6.60 6.86 6.55 7.00 0.38", "Ga 20 (5 O) 2.77 15.0 -15.2 -15.3 -15.7 0.96", "O 161 (InGa2) 2.82 5.16 5.36 4.89 5.62 0.68", "Ga 54 (4 O) 2.89 16.5 14.8 14.7 15.2 0.22", "O 99 (InGa2) 2.92 5.34 5.61 5.28 5.78 0.48", "O 173 (Ga3, was InGa3) 2.95 2.93 4.31 4.04 4.48 0.52", "O 124 (Ga3) 2.96 4.84 4.97 4.63 5.16 0.28", "Ga 49 (4 O) 3.12 -16.6 -16.8 -16.8 -17.7 0.23", "O 126 (InGa2) 3.12 5.66 5.96 5.48 6.19 0.52", "O 104 (Ga3) 3.14 4.99 5.12 4.69 5.38 0.41", "Ga 55 (4 O) 3.14 -23.7 19.0 19.0 19.5 0.35", "Ga 61 (4 O) 3.21 -10.2 15.3 15.3 16.0 0.62", "O 143 (Ga3) 3.31 6.20 5.19 4.83 5.38 0.41", "O 139 (Ga3) 3.43 5.68 5.48 5.25 5.58 0.52", "O 115 (Ga3) 3.49 6.38 6.44 6.07 6.59 0.54", "Ga 68 (4 O) 3.49 -23.7 -19.0 -18.9 -19.8 0.48", "Ga 23 (5 O) 3.51 -15.1 -14.4 -14.4 -15.0 0.82", "In 5 (5 O) 3.52 88 88 87 94 0.85", "O 76 (Ga3) 3.64 5.76 5.79 5.42 6.00 0.13", "Ga 12 (4 O) 3.73 17.6 -18.2 -18.2 -18.9 0.83", "O 92 (In2Ga) 3.80 4.83 4.55 4.22 4.75 0.71", "O 111 (InGa2) 3.90 6.58 6.35 5.94 6.60 0.26", "Ga 29 (4 O) 3.96 -17.1 -18.4 -18.3 -19.1 0.69", "O 167 (InGa2) 3.96 5.54 5.55 5.15 5.78 0.32", "Ga 58 (4 O) 4.00 13.9 12.5 12.4 12.7 0.59"]}, "run_times": ["r²SCAN ground state, with core levels and field gradients, in VASP, 2 runs (180 atoms): 601 to 642 s each on 16 vCPUs (AMD EPYC, Intel Xeon).", "LAK ground state, with core levels and field gradients, in VASP (180 atoms): 737 s on 16 vCPUs (Intel Xeon).", "HSE06 ground state, with core levels and field gradients, in VASP (180 atoms): 2,704 s on 16 vCPUs (Intel Xeon)."]}